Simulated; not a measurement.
{"material": "amorphous SiO₂/largely crystalline HfO₂ with an oxide layer of 50% Al and 50% Ti, at 3.6×10¹⁴ cations/cm²", "family": "thinner and thicker dipole layers between amorphous silica and largely crystalline hafnia", "design": {"dopant": "Al", "codopant": "Ti", "share": 50, "cations": 4}, "added_cations_1e14_per_cm2": {"Al": 1.81, "Ti": 1.81}, "method": "Learned potentials made this structure. NEP89 quenched the two films, and PET-MAD relaxed them, and then, with every mass set to 25 u, melted the middle of the stack at 5000 K, held it at 3200 K for 4.5 ps, cooled it to 1400 K in 9 ps and then to 100 K, and relaxed it. r²SCAN at 500 eV (PAW, Γ point, dipole correction) then relaxed it for up to 12 steps, towards 0.12 eV/Å. Atoms tagged 0 stayed where the potentials put them, and those tagged 2 moved as one body. The undoped stacks' and crystalline oxides' values were calculated beforehand in the DFT code, with the same PAW files. A threshold shift is the vacuum step of a blank, which is the same stack with a layer of HfO₂, less this stack's. The blank's layer has as many cations as this one. What HSE06 adds to the blank is taken from a blank with eight. No cell was tested for whether bonds still join the silica to the hafnia.", "check_against_measurements": "At this dose the method failed its check. With La, Al and Y, mean shifts from the blank were 0.165 V off, where predicting no shift gives 0.166, though the three came out in the measured order. From the stack with no layer, which wasn't the check's zero, they were 0.05 V off. The measured values were interpolated or scaled from other doses, and the other elements and quantities are unchecked at this one. Measured with Al alone, in other stacks: +40 mV for each 10¹⁴/cm² (Suarez-Segovia et al., IEEE Electron Device Letters), and +0.12 V for 0.56 nm of its oxide (Zheng et al., IEEE Transactions on Electron Devices, 2022). Measured with Ti alone, in other stacks: about +0.25 V for 1 nm of its oxide (Maeng et al., Applied Physics Letters 96, 082905, 2010).", "limits": "There is no silicon channel, gate metal or fixed charge, and the layer was put at the interface by hand. The potentials have no explicit long-range electrostatics. PET-MAD's energies favour large dipoles more than r²SCAN's do, so it probably exaggerates differences between layers. The slab's free faces can set its gap. The melt's height is fixed by an assumed volume for each oxide, which the added thickness mostly repeats.", "note": "This is one small glass. Its step scatters from glass to glass by 0.6 to 1.2 V, depending on the layer, so only the mean of many is a prediction. A state's shares are as the DFT code divides it among the atoms, and another division would give other shares.", "zero_of_the_shifts": "The blank only adds HfO₂ to HfO₂, which should shift nothing, yet its vacuum step lies 0.21 ± 0.05 V from that of the stack with no layer, for an unknown cause. So the zero of these shifts is unsure by about that much, and those from the blank were mostly more negative than the measured ones.", "threshold_shift_of_all_cells_V": {"mean": 0.027, "standard_error": 0.071, "cells": 127, "mean_from_the_stack_with_no_layer": 0.244}, "r2SCAN": {"vacuum_step_hafnia_less_silica_eV": 0.155, "slab_gap_eV": 2.661, "highest_filled_state_shares": {"O": 0.96, "Si": 0.0, "Hf": 0.04, "Ti": 0.0, "Al": 0.0}, "lowest_empty_state_shares": {"O": 0.23, "Si": 0.02, "Hf": 0.0, "Ti": 0.75, "Al": 0.0}, "threshold_shift_V": -1.405, "largest_force_left_eV_per_angstrom": 0.099, "dopants": {"Al": {"effective_coordination_number": 3.92, "oxygen_bond_angstrom": 1.794, "share_of_its_oxygens_on_Si": 0.17, "share_of_its_oxygens_on_Hf": 0.67}, "Ti": {"effective_coordination_number": 3.97, "oxygen_bond_angstrom": 1.834, "share_of_its_oxygens_on_Si": 0.33, "share_of_its_oxygens_on_Hf": 0.56}}, "Si_O_Si_bridges": 43, "oxygens_on_one_Si": 10, "O_O_bonds": 0}, "structure_from_the_learned_potentials": {"cell_angstrom": [10.5, 10.5, 28.0], "elements": "O O Si O O O O O O Si Si Si Si O O Si O Si O O O Si Si O O Si O O Si O O O O Si O Si Si O O Si O O O O O O O O Si O O O Si O O O O Si Si Si Si O Si Si O O O O O Si O O Hf O O Hf O Hf Hf O O O Hf Hf O O Hf O Hf O Hf O O O Hf O Hf O O O O O Hf O O O O O O O O O O O O O O O O Hf O O Hf Hf O O O Hf O O Hf Hf O O O Hf O O Hf Hf O Hf Hf Hf Ti O O Al Ti O O O Al O O", "tags": "11001001010010001110111011101010100111100110100101100101011000010011101021212121212121112222221211111221222211121111211111121122221122221221212211111111111", "positions_angstrom": [[6.249, 2.431, 15.232], [4.439, 8.533, 10.043], [0.344, 5.976, 6.362], [9.718, 9.804, 5.551], [3.011, 4.184, 9.703], [4.152, 6.838, 8.049], [7.251, 0.693, 5.435], [7.651, 4.622, 11.993], [0.529, 8.757, 7.669], [0.391, 9.757, 14.047], [0.458, 9.596, 9.042], [3.5, 6.407, 6.622], [0.148, 6.153, 11.888], [6.832, 5.11, 6.912], [0.654, 3.058, 8.094], [5.507, 4.121, 6.781], [7.17, 0.287, 9.815], [8.636, 8.363, 10.902], [7.764, 5.395, 9.341], [6.113, 8.684, 8.055], [1.336, 2.464, 10.588], [4.519, 3.585, 9.729], [7.082, 4.493, 10.509], [4.323, 5.068, 6.165], [9.487, 7.004, 11.116], [1.605, 8.632, 11.714], [0.545, 4.884, 10.932], [5.189, 3.599, 8.289], [0.368, 2.07, 9.369], [5.562, 2.706, 5.909], [5.182, 7.41, 12.186], [8.28, 10.356, 7.638], [1.144, 8.703, 14.998], [6.818, 10.139, 8.322], [4.544, 0.043, 5.519], [2.816, 0.193, 13.319], [4.757, 1.165, 11.659], [2.825, 9.182, 12.623], [9.519, 9.248, 9.847], [5.759, 1.071, 6.072], [3.595, 9.379, 7.669], [10.189, 5.883, 13.394], [4.661, 2.072, 10.315], [9.48, 6.137, 7.292], [3.203, 1.11, 12.061], [8.721, 3.647, 7.642], [3.735, 7.748, 5.66], [1.563, 9.13, 10.165], [0.486, 8.895, 6.035], [9.4, 1.908, 9.986], [7.052, 8.165, 10.485], [1.92, 6.02, 6.84], [4.563, 8.34, 8.473], [1.337, 0.558, 13.845], [1.916, 9.595, 5.59], [5.397, 4.688, 10.651], [0.292, 7.362, 5.466], [5.601, 8.584, 11.184], [7.939, 1.55, 10.516], [8.717, 0.44, 6.167], [3.476, 9.358, 6.041], [0.119, 4.393, 5.883], [10.071, 3.192, 6.878], [1.891, 3.955, 10.899], [9.642, 1.796, 6.165], [0.574, 0.648, 8.665], [1.633, 6.992, 11.822], [0.278, 9.111, 12.524], [5.537, 1.922, 12.864], [8.234, 5.179, 7.779], [8.251, 9.048, 12.357], [5.866, 0.78, 7.668], [6.717, 5.952, 21.038], [7.394, 8.802, 17.404], [4.968, 7.065, 20.747], [4.018, 5.802, 12.537], [6.715, 4.579, 22.51], [5.069, 4.761, 18.404], [1.469, 3.288, 22.138], [5.259, 0.287, 16.709], [3.219, 4.579, 22.509], [6.721, 0.598, 18.985], [8.468, 8.538, 22.134], [1.66, 1.981, 18.31], [1.47, 9.793, 20.552], [1.468, 0.484, 17.08], [8.547, 6.869, 17.967], [8.289, 3.768, 14.667], [3.216, 5.952, 21.036], [3.217, 9.829, 22.51], [10.218, 0.705, 21.034], [10.218, 4.581, 22.511], [3.218, 2.138, 22.565], [6.718, 7.388, 22.563], [1.196, 9.528, 18.424], [1.469, 4.543, 20.554], [8.921, 5.777, 14.985], [0.835, 3.62, 17.692], [3.58, 6.55, 14.277], [3.594, 2.925, 18.166], [2.747, 4.29, 12.217], [8.466, 4.543, 20.555], [8.468, 3.288, 22.138], [10.207, 6.124, 18.873], [10.218, 2.14, 22.562], [3.217, 7.388, 22.561], [4.968, 1.816, 20.748], [10.218, 7.391, 22.562], [7.132, 2.906, 10.166], [9.845, 8.77, 18.323], [8.516, 1.385, 17.019], [8.466, 9.793, 20.55], [6.182, 3.06, 18.01], [10.37, 0.772, 18.985], [6.6, 10.094, 14.686], [3.146, 0.541, 18.984], [8.467, 7.067, 20.747], [3.283, 5.667, 18.859], [6.669, 5.988, 18.824], [6.773, 3.447, 13.404], [2.327, 8.118, 17.702], [4.866, 7.985, 15.946], [7.666, 3.073, 16.61], [6.717, 0.702, 21.038], [8.413, 4.96, 16.925], [7.141, 6.588, 14.721], [10.217, 9.831, 22.504], [1.469, 8.538, 22.134], [4.967, 9.79, 20.553], [1.469, 1.82, 20.747], [8.501, 10.37, 18.322], [1.419, 5.425, 18.095], [4.969, 4.541, 20.552], [6.718, 2.138, 22.564], [6.718, 9.829, 22.509], [4.968, 8.536, 22.136], [5.199, 5.231, 16.453], [8.467, 1.819, 20.747], [3.217, 0.702, 21.038], [2.579, 7.636, 15.806], [1.467, 7.068, 20.746], [4.935, 1.368, 18.374], [10.217, 5.953, 21.038], [4.969, 3.287, 22.136], [5.396, 6.333, 15.116], [9.41, 7.157, 16.238], [3.868, 0.296, 14.488], [6.086, 9.219, 16.307], [7.955, 10.395, 13.417], [7.998, 1.354, 12.172], [5.372, 4.853, 13.628], [9.416, 10.282, 14.454], [5.378, 0.927, 14.989], [5.466, 10.155, 11.705], [1.696, 5.974, 16.242]]}, "structure_after_r2SCAN": {"cell_angstrom": [10.5, 10.5, 28.0], "elements": "O O Si O O O O O O Si Si Si Si O O Si O Si O O O Si Si O O Si O O Si O O O O Si O Si Si O O Si O O O O O O O O Si O O O Si O O O O Si Si Si Si O Si Si O O O O O Si O O Hf O O Hf O Hf Hf O O O Hf Hf O O Hf O Hf O Hf O O O Hf O Hf O O O O O Hf O O O O O O O O O O O O O O O O Hf O O Hf Hf O O O Hf O O Hf Hf O O O Hf O O Hf Hf O Hf Hf Hf Ti O O Al Ti O O O Al O O", "tags": "11001001010010001110111011101010100111100110100101100101011000010011101021212121212121112222221211111221222211121111211111121122221122221221212211111111111", "positions_angstrom": [[6.402, 2.533, 15.262], [4.479, 8.566, 10.04], [0.344, 5.976, 6.362], [9.718, 9.804, 5.551], [3.064, 4.176, 9.72], [4.152, 6.838, 8.049], [7.251, 0.693, 5.435], [7.733, 4.649, 11.972], [0.529, 8.757, 7.669], [0.511, 9.849, 14.055], [0.458, 9.596, 9.042], [3.5, 6.407, 6.622], [0.255, 6.208, 11.869], [6.832, 5.11, 6.912], [0.654, 3.058, 8.094], [5.507, 4.121, 6.781], [7.187, 0.311, 9.797], [8.684, 8.377, 10.929], [7.784, 5.417, 9.331], [6.113, 8.684, 8.055], [1.377, 2.482, 10.59], [4.575, 3.593, 9.752], [7.133, 4.504, 10.509], [4.323, 5.068, 6.165], [9.569, 7.033, 11.105], [1.688, 8.707, 11.71], [0.633, 4.933, 10.915], [5.189, 3.599, 8.289], [0.407, 2.075, 9.375], [5.562, 2.706, 5.909], [5.235, 7.439, 12.176], [8.28, 10.356, 7.638], [1.303, 8.833, 15.009], [6.818, 10.139, 8.322], [4.544, 0.043, 5.519], [2.932, 0.268, 13.345], [4.869, 1.218, 11.701], [2.921, 9.279, 12.589], [9.535, 9.267, 9.852], [5.759, 1.071, 6.072], [3.595, 9.379, 7.669], [10.351, 5.946, 13.384], [4.757, 2.091, 10.337], [9.48, 6.137, 7.292], [3.32, 1.224, 12.119], [8.721, 3.647, 7.642], [3.735, 7.748, 5.66], [1.592, 9.163, 10.148], [0.486, 8.895, 6.035], [9.438, 1.934, 9.971], [7.102, 8.202, 10.498], [1.92, 6.02, 6.84], [4.563, 8.34, 8.473], [1.446, 0.653, 13.828], [1.916, 9.595, 5.59], [5.455, 4.703, 10.649], [0.292, 7.362, 5.466], [5.645, 8.621, 11.185], [7.983, 1.562, 10.498], [8.717, 0.44, 6.167], [3.476, 9.358, 6.041], [0.119, 4.393, 5.883], [10.071, 3.192, 6.878], [1.952, 3.97, 10.92], [9.642, 1.796, 6.165], [0.574, 0.648, 8.665], [1.727, 7.064, 11.799], [0.379, 9.182, 12.542], [5.683, 1.976, 12.885], [8.234, 5.179, 7.779], [8.335, 9.039, 12.394], [5.866, 0.78, 7.668], [7.022, 6.242, 21.035], [7.628, 9.022, 17.45], [5.273, 7.355, 20.744], [4.069, 5.86, 12.596], [7.02, 4.869, 22.507], [5.354, 4.999, 18.421], [1.774, 3.578, 22.135], [5.445, 0.44, 16.742], [3.524, 4.869, 22.506], [7.018, 0.863, 18.98], [8.773, 8.828, 22.131], [1.946, 2.232, 18.302], [1.775, 10.084, 20.548], [1.762, 0.733, 17.066], [8.812, 7.089, 17.971], [8.402, 3.937, 14.652], [3.521, 6.242, 21.033], [3.522, 10.119, 22.507], [10.523, 0.995, 21.031], [10.522, 4.872, 22.508], [3.523, 2.428, 22.562], [7.023, 7.678, 22.56], [1.489, 9.79, 18.426], [1.774, 4.833, 20.551], [9.099, 5.936, 15.001], [1.12, 3.873, 17.718], [3.739, 6.686, 14.312], [3.89, 3.182, 18.188], [2.807, 4.336, 12.234], [8.771, 4.833, 20.552], [8.773, 3.578, 22.135], [10.492, 6.388, 18.862], [10.523, 2.43, 22.559], [3.522, 7.678, 22.558], [5.273, 2.107, 20.745], [10.523, 7.681, 22.559], [7.191, 2.926, 10.142], [10.137, 9.021, 18.289], [8.764, 1.594, 16.994], [8.771, 10.083, 20.547], [6.458, 3.29, 18.026], [10.662, 1.03, 18.971], [6.739, 10.193, 14.71], [3.425, 0.798, 18.984], [8.772, 7.358, 20.744], [3.601, 5.948, 18.854], [6.961, 6.245, 18.811], [6.867, 3.556, 13.458], [2.615, 8.377, 17.702], [5.086, 8.139, 15.955], [7.883, 3.258, 16.602], [7.022, 0.992, 21.034], [8.68, 5.136, 16.916], [7.319, 6.713, 14.623], [10.522, 10.121, 22.501], [1.774, 8.828, 22.131], [5.272, 10.08, 20.55], [1.774, 2.11, 20.744], [8.786, 10.597, 18.33], [1.712, 5.657, 18.162], [5.274, 4.831, 20.549], [7.023, 2.428, 22.561], [7.023, 10.119, 22.506], [5.273, 8.826, 22.133], [5.502, 5.394, 16.437], [8.772, 2.109, 20.743], [3.522, 0.993, 21.035], [2.795, 7.838, 15.827], [1.772, 7.358, 20.742], [5.222, 1.598, 18.39], [10.522, 6.244, 21.035], [5.274, 3.577, 22.133], [5.596, 6.497, 15.095], [9.53, 7.394, 16.178], [4.007, 0.356, 14.502], [6.291, 9.379, 16.375], [8.066, 10.437, 13.419], [8.096, 1.334, 12.133], [5.465, 4.943, 13.64], [9.531, 10.368, 14.448], [5.516, 1.031, 15.006], [5.526, 10.187, 11.713], [1.934, 6.191, 16.296]]}, "run_times": ["melt and quench of 2 cells with the learned potential PET-MAD, 64 runs (155 atoms): 1,878 to 4,129 s each on 4 vCPUs (AMD EPYC, Intel Xeon).", "r²SCAN relaxation, 128 runs (155 atoms): 105 to 705 s each on 16 vCPUs (AMD EPYC, Intel Xeon).", "HSE06 single point, 4 runs (155 atoms): 358 to 824 s each on 16 vCPUs (AMD EPYC, Intel Xeon)."]}